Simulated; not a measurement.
{"formula": "CdCr2S4", "space_group": "Fd-3m", "property": "the electronic and static permittivities, Born charges and optical vibrations at Γ", "method": {"name": "the dielectric response, starting from the crystal as relaxed in LDA", "program": "our DFT code", "run_in": "LDA", "as_run": ["Our DFT code calculated the response to a field and the vibrations at Γ by perturbation theory in LDA, for the relaxed crystal, in its magnetic order and averaged over that order's domains. The k-mesh may be coarse for the vibrations. It wasn't refined further, since a small error in their forces would change the static permittivity by under 4%."], "by_quantity": ["birefringence: LDA, of the electrons alone, at long wavelengths; in size", "refractive index: LDA, of the electrons alone, at long wavelengths"], "in_general": "Perturbation theory gives the electronic permittivity and, except in most magnets, the Born charges. Where it can't take the ground state's functional, another stands in. Harmonic vibrations give the ions' part. Against measurements, r²SCAN's electronic permittivity was typically 5% off (HSE06's 2%), at worst 31% high or 66% low, and the top frequency 3%. Across 120 crystals, r²SCAN's static permittivity was typically 4% off below 20, and 21% above. Our DFT code gives the electrons' response and force constants. A repeat uses VASP. Our own scripts take slopes where runs give only forces or Berry phases, impose symmetry and sum rules, find the modes, and apply Gonze and Lee's formulas.", "caveats": ["In our tests r²SCAN's ε∞ was 7% above measurement in GaAs, but 29% in Cu₂O, whose band edge has d states."]}, "caution": "Some of these results are doubtful; see the notes after them.", "values": {"electronic_permittivity": 12.89, "static_permittivity": 15.6, "refractive_index": 3.59, "birefringence": 0, "lowest_optical_vibration_at_Γ_in_cm⁻¹": 93, "highest_vibration_at_Γ_without_the_longitudinal_shift_in_cm⁻¹": 396, "highest_vibration_at_Γ_with_the_longitudinal_shift_in_cm⁻¹": 396}, "structure": {"origin_choice": 2, "cell": {"a": 10.017}, "sites": [["Cd", "8a", 0.125, 0.125, 0.125], ["Cr", "16d", 0.5, 0.5, 0.5], ["S", "32e", 0.2656, 0.2656, 0.2656]], "relaxed_in": "LDA", "starting_structure": "a measured one from the Crystallography Open Database"}, "notes_on_the_results": {"notes": ["Our DFT code calculated the response to a field and the vibrations at Γ by perturbation theory in LDA, for the relaxed crystal, in its magnetic order and averaged over that order's domains. The k-mesh may be coarse for the vibrations. It wasn't refined further, since a small error in their forces would change the static permittivity by under 4%.", "Electronic permittivity ε∞, with the ions held: 12.89. Well below the gap and above the vibrations, the mean gives a refractive index of 3.590. In LDA, whose gaps are usually too narrow, the least direct gap is only 0.60 eV, so the index and the figures that follow from it may be too large. In our tests r²SCAN's ε∞ was 7% above measurement in GaAs, but 29% in Cu₂O, whose band edge has d states.", "Born charges in e, as means over directions: Cd +2.12, Cr +2.18 (principal values +1.24, +1.24 and +4.04), S −1.62 (principal values −1.73, −1.73 and −1.40).", "Static permittivity, with the ions free and the cell held: 15.6. Of the 2.75 that the ions add to the mean, 1.97 comes from the vibration at 325 cm⁻¹ (kinetic energy 53% Cr and 47% S), 0.41 from that at 93 cm⁻¹ (46% Cd, 28% S and 27% Cr) and 0.25 from that at 232 cm⁻¹ (63% Cr, 19% Cd and 18% S). The polar vibrations' mean frequency, weighted by what each adds and taken over inverse squares, is 196 cm⁻¹.", "Optical vibrations at Γ, without the longitudinal shift, in cm⁻¹: 93* (×3), 100 (×3), 123 (×3), 185 (×2), 232* (×3), 240 (×3), 260 (×2), 270, 281 (×3), 301 (×3), 305 (×2), 325* (×3), 356 (×3), 377* (×3), 391, 396. Those marked * are infrared-active. The lowest one's kinetic energy is 46% Cd, 28% S and 27% Cr, and the highest one's 100% S. With the field that a long polar wave brings, the polar vibrations reach 380 cm⁻¹ at most, so the highest frequency is still the 396 of one that isn't polar."], "on_the_method": {"caveats": ["In LDA, whose gaps are usually too narrow, the least direct gap is only 0.60 eV, so the index and the figures that follow from it may be too large."]}}, "run_times": {"this_calculation": ["Our DFT code, LDA DFPT Γ-point phonons, permittivity and Born charges with their ground state (28 atoms, 72 k-points, 96-point k-mesh for the field's response in a reduced basis, spin-polarised): 64 min on 32 vCPUs (Intel Xeon)."]}}